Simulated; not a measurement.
{"series": "Pt adatoms on faces of Pt", "what_changes": "the face", "about": "These values are gathered from the members' own records, and the series may have further members that aren't given here. A pair of members is compared in the methods that have both. The methods disagree on it if two put it in opposite orders, each by more than any stated margin, and it's otherwise too close to tell if one is within that margin. Signs are counted likewise. A percentage is null where the mean size is within the margin. Agreement between methods doesn't show that they're right.", "quantities": [{"quantity": "barrier for hopping, in the easiest direction, in eV", "methods_and_checks": ["Plane-wave PAW in the DFT code. Sites and paths were searched on a learned potential that was corrected to each member's first method, and were converged in every semilocal one, while any hybrid's values are single points. A barrier for hopping is the highest saddle on the lowest route that was found from the adatom's lowest site to a copy of it, less that site's energy. On flat faces, mostly of metals, r²SCAN+rVV10's barriers have a median error of 26% against 87 measurements, which misses our mark of 20%."], "members": [{"member": "Pt(100)", "r²SCAN+rVV10": 1.111, "PBEsol": 1.169, "RPBE": 0.954}, {"member": "Pt(110)", "note": "Its own record lists a doubt.", "PBEsol": 1.092, "r²SCAN+rVV10": 1.062, "RPBE": 0.925}, {"member": "Pt(111)", "note": "Its own record lists a doubt.", "r²SCAN+rVV10": 0.375, "PBEsol": 0.335, "RPBE": 0.316}], "agreement": {"margin": 0.02, "all methods": {"on_each_member's_sign": {"agree": 3, "disagree": 0}, "on_each_pair's_order": {"agree": 3, "disagree": 0}}, "PBEsol against r²SCAN+rVV10": {"on_each_member's_sign": {"agree": 3, "disagree": 0}, "on_each_pair's_order": {"agree": 3, "disagree": 0}, "mean_difference": 0.016, "mean_absolute_difference_as_percent_of_the_mean_size": 5.0, "mean_absolute_difference_in_changes_between_members_as_percent_of_their_mean_size": 13.3}, "RPBE against r²SCAN+rVV10": {"on_each_member's_sign": {"agree": 3, "disagree": 0}, "on_each_pair's_order": {"agree": 3, "disagree": 0}, "mean_difference": -0.118, "mean_absolute_difference_as_percent_of_the_mean_size": 13.9, "mean_absolute_difference_in_changes_between_members_as_percent_of_their_mean_size": 13.3}}}, {"quantity": "barrier for exchange with a surface atom, in eV", "methods_and_checks": ["Plane-wave PAW in the DFT code. Sites and paths were searched on a learned potential that was corrected to each member's first method, and were converged in every semilocal one, while any hybrid's values are single points. In an exchange the adatom takes a surface atom's place, and that atom becomes the adatom. On flat faces, mostly of metals, r²SCAN+rVV10's barriers have a median error of 26% against 87 measurements, which misses our mark of 20%."], "members": [{"member": "Pt(100)", "r²SCAN+rVV10": 0.408, "PBEsol": 0.46, "RPBE": 0.367}, {"member": "Pt(110)", "note": "Its own record lists a doubt.", "PBEsol": 0.871, "r²SCAN+rVV10": 0.791, "RPBE": 0.744}], "agreement": {"margin": 0.02, "all methods": {"on_each_member's_sign": {"agree": 2, "disagree": 0}, "on_each_pair's_order": {"agree": 1, "disagree": 0}}, "PBEsol against r²SCAN+rVV10": {"on_each_member's_sign": {"agree": 2, "disagree": 0}, "on_each_pair's_order": {"agree": 1, "disagree": 0}, "mean_difference": 0.066, "mean_absolute_difference_as_percent_of_the_mean_size": 11.0, "mean_absolute_difference_in_changes_between_members_as_percent_of_their_mean_size": 7.3}, "RPBE against r²SCAN+rVV10": {"on_each_member's_sign": {"agree": 2, "disagree": 0}, "on_each_pair's_order": {"agree": 1, "disagree": 0}, "mean_difference": -0.044, "mean_absolute_difference_as_percent_of_the_mean_size": 7.3, "mean_absolute_difference_in_changes_between_members_as_percent_of_their_mean_size": 1.6}}}, {"quantity": "adsorption energy, in eV", "methods_and_checks": ["Plane-wave PAW in the DFT code. Sites and paths were searched on a learned potential that was corrected to each member's first method, and were converged in every semilocal one, while any hybrid's values are single points. An adsorption energy is from the clean slab and the free atom, and is negative where the atom binds. Against 26 measured adsorption energies of metal atoms, nearly all on metals, r²SCAN+rVV10's median error is 26% (0.53 eV; always guessing the measured median gives 15%), and it binds too strongly in 21. That misses our mark of 10%."], "members": [{"member": "Pt(100)", "r²SCAN+rVV10": -5.716, "PBEsol": -5.949, "RPBE": -4.606}, {"member": "Pt(110)", "note": "Its own record lists a doubt.", "PBEsol": -6.182, "r²SCAN+rVV10": -5.866, "RPBE": -4.705}, {"member": "Pt(111)", "note": "Its own record lists a doubt.", "r²SCAN+rVV10": -4.844, "PBEsol": -4.994, "RPBE": -3.876}], "agreement": {"margin": 0.02, "all methods": {"on_each_member's_sign": {"agree": 3, "disagree": 0}, "on_each_pair's_order": {"agree": 3, "disagree": 0}}, "PBEsol against r²SCAN+rVV10": {"on_each_member's_sign": {"agree": 3, "disagree": 0}, "on_each_pair's_order": {"agree": 3, "disagree": 0}, "mean_difference": -0.233, "mean_absolute_difference_as_percent_of_the_mean_size": 4.3, "mean_absolute_difference_in_changes_between_members_as_percent_of_their_mean_size": 16.2}, "RPBE against r²SCAN+rVV10": {"on_each_member's_sign": {"agree": 3, "disagree": 0}, "on_each_pair's_order": {"agree": 3, "disagree": 0}, "mean_difference": 1.08, "mean_absolute_difference_as_percent_of_the_mean_size": 19.7, "mean_absolute_difference_in_changes_between_members_as_percent_of_their_mean_size": 18.9}}}]}